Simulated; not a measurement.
{"property": "core-level binding energies and their shifts (XPS)", "surface": "bare Ir(111)", "species": "What this step leaves on the surface.", "notation": "A star marks what is bound to the surface.", "molecules": ["SiH₄, silane"], "structure_from": "r²SCAN+rVV10 in our DFT code relaxed it, after a search with a learned potential. Nothing here shows that the step occurs, and the product may have lower forms.", "series": ["Core levels after a step on several surfaces: first SiH₄ dissociates at its bond to H; and in this step the fragment gives H to the face, changing the surface", "Core levels after a step on bare Ir(111): SiH₄ loses one H after another, the first as it arrives from the gas, changing the number of ligands already lost"], "slab": "The slab was cut from the bulk crystal, with 4 atomic layers. The lowest 2 are held at the bulk's places. Here its cell has 64 Ir, Si and 4 H in all, on 1.02 nm², which makes 0.98 of the added species per nm².", "definition": "A binding energy is the energy that takes one electron out of that atom's core shell, with the other electrons relaxed and the nuclei held, as in the main line of an X-ray photoelectron spectrum (XPS). It counts from the Fermi level. For a shift from a gas, the clean face's work function is added. A shift is this line less the other, so that a positive one is a higher binding energy. Its initial-state part is the change in the depth of the shell's Kohn–Sham level without a hole, and its final-state part is the rest, which is negative where the hole is better screened. Satellites, multiplets and vibrations are left out.", "method": "Plane-wave PAW DFT in VASP 6.6.1, in r²SCAN, RPBE and PBEsol, all on that one structure, with a cutoff of 450 eV, real-space projectors, Gaussian smearing of 0.15 eV, a shifted 3×3 mesh, and the Coulomb kernel cut off across the vacuum. The PAW files are Ir, Si_GW and H. Each energy is the difference of two self-consistent total energies, with and without the hole (ΔSCF). The hole is spherical and has no spin, and the rest of the core is frozen. The runs have no spin. The electron goes to the Fermi level. Our own classical correction, for a charge and its mirror image with the calculated dipole, takes out the repulsion of the hole's periodic images. Charges are Bader's, from critic2, and count the hole's own. They're only a rough guide to a shift, since a hole makes its atom's basin swell, and the border between two atoms of one element moves easily. So a species' gain of Bader electrons overstates what the hole draws from the slab, most of all where its atom is bonded to the surface. A bond here is a distance within about 0.4 Å of the sum of two covalent radii. For H that is 0.3 Å, so a line's fragment may be named without an H that bridges to the surface.", "scale": "The calculation gives only differences, so each functional is made to match one measured line of each element, which no shift depends on: Si 2p3/2 at 107.1 eV in SiH4 gas (our estimate from the 107.3 eV that Ozaki et al., 2016 give for Si 2p, which we take for the doublet's centre); Ir 4f7/2 at 60.8 eV from the Fermi level in iridium (as given by the X-Ray Data Booklet).", "known_errors": "Our lab check was on faces of metals, clean and with atoms or small molecules. r²SCAN missed 19 measured shifts of the substrate's own top atoms by 0.07 eV on average, or 20% of their mean size (RPBE by 0.06 eV and PBEsol by 0.06 eV), and by 0.1 at most, and had the right sign in 15 of the 15 of 0.2 eV or more. It missed 34 binding energies by 0.20 eV on average, or 0.05% (RPBE by 0.26 eV and PBEsol by 0.27 eV), and by 0.7 at most. In a change of those from one species or surface to another it missed by 0.29 eV, or 23% of the changes' mean size. That met our own marks. It had no case like this one, with such a species on this sort of substrate, so these values' errors may be larger. On the molecules by which we chose the PAW files, r²SCAN's shifts differed on average from those of all-electron PySCF, whose whole core relaxes, by 0.18 eV for Si (7%; 6 molecules; 0.11 eV in the final-state part alone). No all-electron calculation has tested the frozen core of Ir. In tests on Al, Cu or Ru, a line moved by 0.02 eV on average and 0.07 at most with the holes twice as far apart, at the same coverage (6 holes, in PBEsol); by 0.01 eV on average and 0.02 at most with a finer k-mesh (6 holes, in PBEsol); by 0.04 eV on average and 0.14 at most with a cutoff of 600 eV and exact projectors (6 holes, in r²SCAN). At the top of a tall species the holes' distance moved one by 0.11 eV. No thicker slab of a metal was tested. No shift of a surface species from a free molecule was checked against measurements, and such a one also has the error of the face's vacuum level. The lines are for this coverage, and include the field of the species in the other cells. In three PBEsol tests outside metals, a quarter of the coverage moved a line by 0.14 to 0.37 eV, or 14 to 27% of the species' change to the vacuum level. A line also depends on its structure: bonds 0.02 Å shorter moved one molecule's Hf 4f by 0.22 eV.", "substrate": {"about": "Its own lines are of a hole in a supercell of 64 atoms of the bulk crystal, at the slab's calculated lattice. The scales' crystals have lattices of their own, so even a pure metal's line can differ a little from the one that sets its scale.", "binding_energy_eV": {"Ir 4f7/2": {"r²SCAN": 60.81, "RPBE": 60.81, "PBEsol": 60.81}}, "clean_face's_work_function_eV": {"r²SCAN": 5.56, "RPBE": 5.35, "PBEsol": 5.64}, "work_function_with_the_species_in_r²SCAN_eV": 5.05}, "lines": [{"line": "Si 2p3/2", "atom": "Si1", "which_is": "Si in SiH, bonded to H, and to 3 Ir of the surface", "atoms_like_it_with_itself": 1, "bond_lengths_ang": {"H": [1.48], "surface Ir": [2.3, 2.3, 2.34]}, "height_over_the_clean_face's_outermost_heavy_atom_ang": 1.8, "binding_energy_eV": {"r²SCAN": 99.6, "RPBE": 99.64, "PBEsol": 99.72}, "shifts": [{"from": "free SiH4's Si bonded to 4 H", "eV": {"r²SCAN": -1.93, "RPBE": -2.11, "PBEsol": -1.74}, "initial-state_part_in_r²SCAN_eV": 1.92, "final-state_part_in_r²SCAN_eV": -3.85}], "in_r²SCAN": {"bader_charge_without_and_with_the_hole_e": [1.96, 0.59], "species'_gain_of_bader_electrons_with_the_hole": 2.03, "correction_for_the_hole's_images_already_included_eV": 0.0}}, {"line": "Ir 4f7/2", "atom": "Ir2", "which_is": "surface Ir bonded to H and 9 Ir, and to Si of the species", "atoms_like_it_with_itself": 3, "bond_lengths_ang": {"H": [1.79], "Ir": "2.71 to 2.82", "species Si": [2.3]}, "height_over_the_clean_face's_outermost_heavy_atom_ang": 0.1, "binding_energy_eV": {"r²SCAN": 60.5, "RPBE": 60.5, "PBEsol": 60.48}, "shifts": [{"from": "the substrate's own line", "eV": {"r²SCAN": -0.31, "RPBE": -0.31, "PBEsol": -0.33}, "initial-state_part_in_r²SCAN_eV": -0.49, "final-state_part_in_r²SCAN_eV": 0.18}], "in_r²SCAN": {"bader_charge_without_and_with_the_hole_e": [-0.45, -0.54], "range_of_the_like_atoms'_initial-state_shifts_from_this_one_eV": [0.0, 0.18], "correction_for_the_hole's_images_already_included_eV": 0.0}}, {"line": "Ir 4f7/2", "atom": "Ir3", "which_is": "surface Ir bonded to H and 9 Ir", "atoms_like_it_with_itself": 4, "bond_lengths_ang": {"H": [1.95], "Ir": "2.63 to 2.77"}, "height_over_the_clean_face's_outermost_heavy_atom_ang": 0.0, "binding_energy_eV": {"r²SCAN": 60.35, "RPBE": 60.36, "PBEsol": 60.37}, "shifts": [{"from": "the substrate's own line", "eV": {"r²SCAN": -0.46, "RPBE": -0.45, "PBEsol": -0.44}, "initial-state_part_in_r²SCAN_eV": -0.46, "final-state_part_in_r²SCAN_eV": 0.0}], "in_r²SCAN": {"bader_charge_without_and_with_the_hole_e": [-0.03, -0.19], "correction_for_the_hole's_images_already_included_eV": 0.0}}], "agreement_of_the_functionals": {"shifts_whose_sign_they_agree_on": 3, "shifts_whose_sign_they_disagree_on": 0, "their_mean_span": "0.14 eV, or 15% of the shifts' mean size"}, "clean_face's_top_atoms'_binding_energies_in_r²SCAN_eV": ["Ir bonded to 9 Ir, 0.0 Å deep: 60.34", "Ir bonded to 12 Ir, 2.2 Å deep: 60.96"], "structure": {"about": "In Å, with z along the outward normal. The atoms with lines are numbered, and the rest of the species and the slab's nearest atoms follow.", "cell_ang": [[10.844, 0.0, 0.0], [-5.422, 9.391, 0.0], [0.0, 0.0, 20.0]], "atoms": ["Si1 0.00 0.00 0.00", "Ir2 1.39 -0.73 -1.67", "Ir3 -4.11 -0.70 -1.77", "H 0.00 0.03 1.48", "H 2.69 -1.47 -0.68", "H -2.68 -1.47 -0.68", "H 0.00 2.22 -0.07", "Ir -1.40 -0.73 -1.67", "Ir 0.00 1.72 -1.59", "Ir -6.74 -0.70 -1.77", "Ir -5.43 0.06 -3.96", "Ir -5.42 1.64 -1.79", "Ir -4.07 -2.28 -3.96", "Ir -2.70 0.07 -3.96", "Ir 2.72 -3.10 -1.77", "Ir -5.42 -3.07 -1.79", "Ir -2.75 1.66 -1.79", "Ir 2.69 0.07 -3.96", "Ir 1.34 -2.27 -3.96", "Ir 2.75 1.66 -1.79", "Ir 0.00 -3.11 -1.79", "Ir 0.00 0.06 -3.93", "Ir -2.72 -3.10 -1.77"]}, "run_times": ["the ground state of a slab in VASP, in PBEsol and then RPBE and then r²SCAN (69 atoms): 5,298 s on 16 vCPUs (AMD EPYC).", "a core hole of a slab in VASP, in PBEsol and then RPBE and then r²SCAN, 3 runs (69 atoms): 1,383 to 1,977 s each on 16 vCPUs (AMD EPYC, Intel Xeon)."]}